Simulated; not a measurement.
{"formula": "Sr3Mg3In8", "space_group": "Immm", "property": "plasma frequency and Fermi velocity", "method": {"name": "r²SCAN", "program": "The DFT code and BoltzTraP2 26.3.1", "known_error": "In our tests on 28 metals, its plasma frequencies missed the measured ones by 13% in the median and were mostly too high, most of all in the magnets Fe and FeSn, at 1.7 and 2.6 times the measured."}, "notes": ["BoltzTraP2 interpolated the bands from 1642 irreducible k-points. The sums over the Fermi surface are at 300 K, without spin–orbit coupling. The plasma frequency is Drude's, unscreened. All electrons are taken to have one mean free path λ, which isn't calculated. Correlations that make electrons heavier are left out."], "structure": {"cell": {"a": 4.864, "b": 10.903, "c": 14.477}, "sites": [["Sr", "2a", 0, 0, 0], ["Sr", "4i", 0, 0, 0.2967], ["Mg", "2d", 0.5, 0, 0.5], ["Mg", "4h", 0, 0.1882, 0.5], ["In", "8l", 0, 0.2864, 0.1401], ["In", "8l", 0, 0.3657, 0.3429]], "relaxed_in": "r²SCAN", "starting_structure": "a calculated one from the Alexandria database"}, "values": {"plasma_frequency_eV": 3.56, "rms_fermi_velocity_1e5_m_per_s": 6.38, "resistivity_times_mean_free_path_1e-16_ohm_m2": 26.4, "lowest_plasma_frequency_eV": 2.84, "highest_plasma_frequency_eV": 4.12, "resistivity_times_mean_free_path_along_best_axis_1e-16_ohm_m2": 22.1, "resistivity_times_mean_free_path_along_worst_axis_1e-16_ohm_m2": 36.8}, "ground_state": {"method": "r²SCAN", "program": "dft", "energy_above_hull_meV_per_atom": 13, "magnetic_order": "none"}, "notes_on_the_results": {"notes": ["The plasma frequency is 4.12 eV along c, 3.60 along a and 2.84 along b, with a root mean square of 3.56. On their own k-mesh, these sums have 0.33 states per eV and atom at the Fermi level.", "The resistivity times λ is 22.1 × 10⁻¹⁶ Ω m² along c, 24.1 along a and 36.8 along b, with a harmonic mean of 26.4."]}, "run_times": {"this_property": ["r²SCAN single point with band energies, 9 runs (14 atoms, 135 k-points): from 13 s (bands at 54 k-points) to 2.1 min (bands at 1,642 k-points) on 16 vCPUs (AMD EPYC), summing to 7.3 min.", "BoltzTraP2, band interpolation and Boltzmann transport, 5 runs (14 atoms, 7 bands): from 4 s (54 irreducible k-points) to 15 s (1,642 irreducible k-points) on 4 vCPUs (AMD EPYC), summing to 34 s.", "Together these used 2.0 vCPU-hours."]}}